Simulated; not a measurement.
{"formula": "La4RuPt", "space_group": "C2/c", "property": "relaxed structure and formation energy", "method": {"name": "r²SCAN", "program": "dft", "known_error": "On alloys and other crystals with few anions or none in our tests, it missed measured formation enthalpies by 0.05 eV per atom and volumes by 1.5% on average. Its competing phases and elements may have used any of our builds. Put on one zero, their energies agreed within 0.13 meV per atom in nine of ten, but about one magnetic run in fifty ended in another state."}, "notes": ["A learned potential took the relaxation's first steps, and DFT finished it. No distortion of lower symmetry was looked for, except any that an order of spins or orbitals brings, so the crystal may be unstable against one.", "The values with spin–orbit coupling rest on a further run, with no atom moved. All the others leave it out.", "The hull is built from a list of measured and predicted phases of these elements, in the same method. Most of those were relaxed by a learned potential and then loosely by DFT, which in a few left the potential's cell as it was.", "In our tests the cohesive energies of 22 transition metals missed by 0.4 eV per atom on average, and a compound carries its elements' errors in proportion.", "The states at the Fermi level are averaged over about 0.1 eV.", "A label such as La1 counts that element's sites, in the structure's order.", "The formation energy is relative to double hcp La, hcp Ru and fcc Pt.", "Our list of phases has no other structure of this formula, so none was compared."], "structure": {"cell": {"a": 15.73, "b": 7.173, "c": 7.201, "beta": 115.11}, "sites": [["La", "8f", 0.121, 0.0455, 0.0515], ["La", "8f", 0.1288, 0.4544, 0.6517], ["Ru", "4c", 0.25, 0.25, 0], ["Pt", "4e", 0, 0.2607, 0.25]], "relaxed_in": "r²SCAN", "before_relaxation": {"source": "a calculated one from the Alexandria database", "space_group": "C2/c", "cell": {"a": 15.52, "b": 7.164, "c": 7.241, "beta": 113.55}, "sites": [["La", "8f", 0.1177, 0.0421, 0.041], ["La", "8f", 0.1309, 0.4585, 0.6463], ["Ru", "4c", 0.25, 0.25, 0], ["Pt", "4e", 0, 0.2676, 0.25]]}}, "values": {"formation_energy_eV_per_atom": -0.581, "energy_above_hull_meV_per_atom": 38, "cohesive_energy_eV_per_atom": 5.2, "band_gap_eV": 0.0, "states_at_fermi_level_per_eV_per_atom": 0.75, "unenhanced_sommerfeld_coefficient_mJ_per_K2_per_mol_of_atoms": 1.77, "density_g_per_cm3": 7.69, "volume_Å3_per_atom": 30.66, "magnetic_order": "none", "formation_energy_with_spin_orbit_eV_per_atom": -0.574, "band_gap_with_spin_orbit_eV": 0.0, "states_at_fermi_level_with_spin_orbit_per_eV_per_atom": 0.76, "dimensions_of_bonding": 3, "is_polar": false, "nearest_neighbours_Å": {"La–Ru": 2.65, "La–Pt": 3.07}, "neighbours": {"La1": "1 Ru at 2.65 Å, 2 Pt at 3.11 and 3.22 Å and 6 La at 3.59 to 3.66 Å", "La2": "2 Ru at 2.83 and 3.33 Å, 2 Pt at 3.07 and 3.16 Å and 6 La at 3.59 to 3.76 Å", "Ru": "6 La (2 at 2.65, 2 at 2.83 and 2 at 3.33 Å)", "Pt": "8 La at 3.07 to 3.22 Å"}, "lowest_mixture_of_other_formulas": [{"formula": "La2Ru", "space_group": "Pnma", "share_of_atoms": 0.4, "formation_energy_eV_per_atom": -0.319, "structure_is_from": "OQMD"}, {"formula": "La7Pt3", "space_group": "P6_3mc", "share_of_atoms": 0.333, "formation_energy_eV_per_atom": -0.844, "structure_is_from": "the Materials Project"}, {"formula": "La5RuPt2", "space_group": "Pnma", "share_of_atoms": 0.267, "formation_energy_eV_per_atom": -0.788, "structure_is_by_analogy": true}], "energy_above_that_mixture_meV_per_atom": 38}, "notes_on_the_results": {"notes": ["No lower state came from starting with parallel or opposed spins."]}, "run_times": {"relaxation_and_ground_state": ["The learned potential PET-MAD, first guess at the structure, which DFT may not use (12 atoms): 13 s on 4 vCPUs (Intel Xeon).", "r²SCAN single point, 2 runs (12 atoms): 25 s (96 k-points, light settings) and 60 s (32 k-points, spin-polarised) on 4 vCPUs (Intel Xeon).", "r²SCAN single point, 9 runs (12 atoms): from 9 s to 48 s (both of those: 96 k-points, spin-polarised, light settings) on 16 vCPUs, summing to 3.0 min.", "r²SCAN relaxation (12 atoms, 128 k-points, 7 steps): 16 s on 16 vCPUs (AMD EPYC).", "r²SCAN single point with band energies (12 atoms, 128 k-points, bands at 194 k-points): 17 s on 16 vCPUs (AMD EPYC).", "r²SCAN single point with density of states (12 atoms, 48 k-points, 384-point k-mesh for the density of states): 11 s on 16 vCPUs (AMD EPYC).", "r²SCAN+SOC single point with density of states (12 atoms, 48 k-points, 384-point k-mesh for the density of states): 55 s on 16 vCPUs (AMD EPYC).", "Together these used 80 vCPU-minutes."]}}